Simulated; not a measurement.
{"material": "amorphous Si₀.₆La₀.₄O₁.₃₁N₀.₃₃ on Si", "family": "amorphous insulators on silicon, germanium and other cubic channels", "design": {"channel": "Si", "host": "Si", "guest": "La", "share": 0.4, "nitrogen": 0.2}, "what": "band alignment of amorphous Si₀.₆La₀.₄O₁.₃₁N₀.₃₃ and Si(001), as the mean of 10 stacks", "method": "A stack is periodic, with two abrupt interfaces on Si(001), and has no native oxide, interlayer, hydrogen or fixed charge. The insulator has just enough extra anions to take the electrons of the faces' cut bonds. The insulator was melted and quenched between the faces by the learned potential PET-MAD, with every mass set to 25 u, under restraints that keep the channel whole, its back bonds free of anions, the anions apart and the film unpolarised. Then r²SCAN relaxed it for up to about eight steps at one k-point, with the channel's inner planes held, and lined up the two sides by the potentials at their atoms. The insulator's edges are medians over 6 cells of the glass alone, which PET-MAD quenched and r²SCAN relaxed. They are from PBE0 with 1/ε∞ of exact exchange, in one snapshot of PET-MAD's zero-point and 300 K vibrations. The channel's edges are HSE06's at r²SCAN's lattice, with the valence edge raised as spin–orbit coupling raises r²SCAN's. The code is our DFT code, but for the channel's lattice and spin–orbit shift and the glass's ε∞, which are VASP's. The optical permittivity is from r²SCAN in VASP.", "check_against_measurements": {"summary": "This method failed its check, against internal photoemission from one group on 12 channels and photoemission from seven groups on silicon. Between channels, a change in the insulator's conduction edge over the channel's valence edge was 0.68 eV off (root mean square), where 0.5 was allowed and predicting no change gives 0.70. A change of insulator was 0.69 eV off for electrons, against 0.64, and 0.87 for holes, against 0.92. Without silica, both were about twice as far off as predicting no change. Against internal photoemission, the conduction edges of insulators other than silica lay 0.5 eV too low on silicon, on average, and 0.5 eV too high on germanium. Barriers for holes were 0.7 eV too high on average, and Al₂O₃'s and HfO₂'s on silicon 0.9 to 2.3 eV too high. Nine of the alloy channels weren't compared, SiGe among them. The channel's gap, which the barrier for electrons subtracts, is unchecked, as are the density, the permittivity and the bonds.", "properties": {}}, "caveats": ["The potential feels no long-range field, and it sets where the ions near the interface end up, and so the interface's dipole. Melting eight pairs again in r²SCAN moved their mean barriers by up to 0.7 eV, and the standard errors leave that out.", "A stack has a gap if r²SCAN gives it over 0.3 eV at its one k-point. The others are averaged in, and the mean is unsound if they are the majority.", "By our own rule, a cell is partly crystallised if its cations' strongest Bragg peak is over half a perfect crystal's. Glassy ones have 0.15 to 0.4 of it, and some lie between.", "The hybrid's gaps of these glasses can miss those of real films by about 2 eV either way. Silica's is 9.9 eV against a measured 8.9 (Afanas'ev and Stesmans, 2000)."], "against_photoemission": "This very pair wasn't compared. In the check's Si₀.₅₇Hf₀.₄₃O₁.₂₆N₀.₄₉ on Si, the insulator's conduction edge over the channel's valence edge is 0.38 eV above one group's measured value, and the barrier for holes is 0.60 eV above one group's measured value. Nitrogen moves the valence edge, and this design may miss by another amount.", "percent_of_stacks_with_a_gap": 70.0, "channel_gap_ev": 1.117, "values": {"electron_barrier_ev": 2.025, "hole_barrier_ev": 2.772, "insulator_gap_ev": 5.914, "density_g_cm3": 4.18, "optical_permittivity": 3.26}, "standard_errors_of_sampling": {"electron_barrier_ev": 0.15, "hole_barrier_ev": 0.161, "insulator_gap_ev": 0.067, "density_g_cm3": 0.055, "optical_permittivity": 0.045}, "standard_deviation_between_stacks_ev": 0.419, "with_the_glass_edges_from": {"r2scan": {"electron_barrier_ev": 1.171, "hole_barrier_ev": 1.498}, "hse06": {"electron_barrier_ev": 1.674, "hole_barrier_ev": 2.12}, "dielectric_dependent_pbe0_at_rest": {"electron_barrier_ev": 2.234, "hole_barrier_ev": 2.806}}, "partly_crystallised_but_counted_with_the_rest": {"stacks": "0 of 10", "cells_of_the_glass": "0 of 6"}, "definitions": "The barrier for holes is the channel's valence edge less the insulator's, and that for electrons is the insulator's conduction edge less the channel's. By our own rule, the glass's valence edge passes over one filled level for every 20 anions, which in oxides usually puts it 0.2 to 0.7 eV under the highest, and with nitrogen can put it further. Its conduction edge passes over up to as many empty levels that are spread over fewer than ten atoms.", "run_times": ["r²SCAN and HSE06 on the channel's crystal in our DFT code (8 atoms): 26 s on 16 vCPUs (Intel Xeon).", "melt, quench and vibrations of the glass with PET-MAD, 6 runs (106 atoms): 914 to 2,128 s each on 4 vCPUs (AMD EPYC, Intel Xeon).", "r²SCAN relaxation of the glass in our DFT code, 6 runs (106 atoms): 327 to 614 s each on 16 vCPUs (AMD EPYC, Intel Xeon).", "levels of the glass in our DFT code, once with HSE06 and twice with dielectric-dependent PBE0, 6 runs (106 atoms): 244 to 851 s each on 16 vCPUs (AMD EPYC, Intel Xeon).", "melt and quench of the insulator on the channel with PET-MAD, 10 runs (221 atoms): 563 to 2,704 s each on 16 vCPUs (AMD EPYC, Intel Xeon).", "r²SCAN relaxation of the stack in our DFT code, 10 runs (221 atoms): 109 to 311 s each on 16 vCPUs (AMD EPYC, Intel Xeon)."]}